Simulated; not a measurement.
{"formula": "CdIn4As4Se", "space_group": "R3m", "property": "point defect", "of": {"defect": "N on Se's site"}, "method": {"name": "r²SCAN+rVV10 supercell at one k-point, searched from several starting structures in PBEsol, corrected for its size, and set against HSE06's band edges", "program": "VASP 6.6.1, with our DFT code for the band edges and the permittivity, and pydefect 0.10.1 for the correction", "known_error": "Twenty-four acceptors' levels were 0.26 eV from measured ones on average, and mostly too deep; formation energies were 0.5 eV off for Schottky and Frenkel pairs, nearly all in halides, and a like calculation of neutral oxygen vacancies was 0.8 eV off."}, "notes": ["N₂ is taken as no richer than at 1000 K and 1 bar, and all else is at 0 K.", "Only the nearest neighbours are listed, so longer bonds may be left out."], "caution": "Some of these results are doubtful; see the notes after them.", "values": {"host_band_gap_eV": 0.43, "stable_charges": [0, -1], "transition_levels": [{"charges": "0/-1", "above_valence_band_eV": 0.04, "below_conduction_band_eV": 0.39, "kind": "shallow acceptor"}], "formation_energy_with_fermi_level_at_valence_band_top_eV": {"0": 2.49, "-1": 2.53}, "formation_energy_with_fermi_level_in_mid_gap_eV": 2.31, "growth_for_these_energies": {"favours_the_defect": "most", "chemical_potentials_from_elements_at_0_K_eV": {"N": -1.03, "Se": -1.45}, "in_equilibrium_with": ["the phases into which the crystal would decompose, in its place", "elemental Cd", "N₂ gas at 1000 K and 1 bar", "solid CdSe from the Materials Project"]}}, "structure": {"cell": {"a": 4.299, "c": 52.852}, "sites": [["Cd", "3a", 0, 0, 0], ["In", "3a", 0, 0, 0.1983], ["In", "3a", 0, 0, 0.3986], ["In", "3a", 0, 0, 0.5978], ["In", "3a", 0, 0, 0.7984], ["As", "3a", 0, 0, 0.049], ["As", "3a", 0, 0, 0.2484], ["As", "3a", 0, 0, 0.4488], ["As", "3a", 0, 0, 0.8486], ["Se", "3a", 0, 0, 0.6474]], "relaxed_in": "r²SCAN+rVV10", "starting_structure": "a calculated one, made by putting other elements into a structure from the Materials Project or the Crystallography Open Database and relaxing it with the learned potential PET-OMat"}, "ground_state": {"method": "r²SCAN+rVV10", "program": "our DFT code", "energy_above_hull_meV_per_atom": 8, "magnetic_order": "none"}, "notes_on_the_results": {"notes": ["Charges from +1 to −1 were calculated, in a supercell of 70 atoms whose images lie 11.4 Å apart. There, at one mean-value k-point, away from Γ, VASP relaxed ten defect structures with PBEsol, and then, with r²SCAN+rVV10, the best at each charge that the defect held. A relaxation stops, often at its first step in the second functional, once it is predicted to gain under 4 meV more in the first or 8 meV in the second, and that gain is counted. One that runs out of steps may have up to 50 meV left. The size correction (after Kumagai and Oba) uses a static permittivity of 12.9 to 13.0 by axis, from our DFT code's perturbation theory with r²SCAN. That functional gives this crystal a direct gap of only 0.16 eV, so the permittivity is a rough one, from a coarse k-mesh that avoids the points of high symmetry.", "Aligned by the mean electrostatic potential, HSE06's valence-band top lies 0.14 eV below r²SCAN+rVV10's, and its conduction-band bottom 0.16 eV above r²SCAN+rVV10's, whose gap is 0.13 eV with the supercell's settings. Unless it is said below, a deep level stays put while those edges move, so its depth changes by that edge's shift.", "The level (0/−1) is shallow: no deeper state of its hole was found by a search that began in PBEsol, and a hydrogen-like model with a calculated band mass of 0.5 free-electron masses binds it by roughly 0.041 eV.", "At a charge of −1, it has 1 In at 2.13 Å and 3 Cd at 2.22 Å, where Se had 1 In at 2.62 Å and 3 Cd at 2.68 Å.", "These energies put the crystal 8 meV per atom above its competing phases of other formulas, which is within the functional's error, so it is taken as level with them, which narrows the chemical potentials' range or fixes them.", "With the Fermi level at the valence-band top, the formation energy is 4.33 eV at a charge of +1. By these runs that charge is never stable, and in a larger cell the defect may not keep it.", "The remaining notes are on the crystal's structure and ground state.", "In r²SCAN+rVV10, a gap as narrow as this crystal's is often half the real one, or less."]}, "run_times": {"this_property": ["Our DFT code, r²SCAN single point, 2 runs (10 atoms): 9 s (49 k-points) and 22 s (169 k-points) on 4 vCPUs (AMD EPYC).", "Our DFT code, r²SCAN single point with band energies, 3 runs (10 atoms, 100 k-points): from 14 s (bands at 8 k-points) to 24 s (bands at 55 k-points) on 4 vCPUs (AMD EPYC), summing to 55 s.", "Our DFT code, HSE06 single point (10 atoms, 64 k-points): 96 s on 16 vCPUs (Intel Xeon).", "Our DFT code, HSE06 single point with band energies (10 atoms, 64 k-points, bands at 3 k-points): 1.9 min on 16 vCPUs (Intel Xeon 6975P-C).", "Our DFT code, r²SCAN single point with band energies (10 atoms, 100 k-points, bands at 4 k-points): 31 s on 4 vCPUs (Intel Xeon Platinum 8124M).", "Our DFT code, r²SCAN DFPT permittivity and Born charges with their ground state (10 atoms, 25 k-points): 6.9 min on 4 vCPUs (AMD EPYC).", "Our DFT code, r²SCAN DFPT Γ-point phonons with their ground state (10 atoms, 25 k-points): 43 min on 4 vCPUs (Intel Xeon Platinum 8488C).", "pydefect, finite-size charge corrections, 9 runs: 2 to 3 s each on 4 vCPUs (AMD EPYC), summing to 22 s.", "Its runs, timed or not, include those on the perfect crystal, and any on an element, but not those behind its hull of competing phases."]}}